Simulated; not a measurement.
{"formula": "NbSbO5", "space_group": "C2/c", "property": "lattice thermal conductivity", "of": {"temperature_K": 600}, "method": {"name": "the phonons' Boltzmann equation with three-phonon, four-phonon and isotope scattering, and wave-like tunnelling between branches, on forces from r²SCAN", "program": "The DFT code, phono3py 4.13 and FourPhonon 1.3, with our own scripts for the force constants", "known_error": "In our tests near 300 K, some in PBEsol, crystals that were too anharmonic for this method or had imaginary modes came out at 0.3 to 4 times the measured value."}, "notes": ["The crystal is taken as perfectly ordered, and any mixing of its elements on one kind of site, as in a solid solution, would usually lower the conductivity, and greatly if their masses differ widely.", "An element's sites are numbered in the order in which the structure lists them.", "Wavevectors q are in the reciprocal axes of the conventional cell.", "The values leave out spin–orbit coupling.", "The remaining notes are on the crystal's structure and ground state.", "The gap in r²SCAN is typically 20 to 30% too narrow, by our tests."], "caution": "Some of these results are doubtful; see the notes after them.", "structure": {"cell": {"a": 8.438, "b": 6.194, "c": 7.24, "beta": 115.18}, "sites": [["Nb", "4e", 0, 0.4706, 0.25], ["Sb", "4a", 0, 0, 0], ["O", "4e", 0, 0.1238, 0.25], ["O", "8f", 0.0139, 0.3111, 0.9551], ["O", "8f", 0.2472, 0.4673, 0.3657]], "relaxed_in": "r²SCAN", "starting_structure": "a calculated one from the Alexandria database"}, "values": {"conductivity_W_per_m_K": null}, "ground_state": {"method": "r²SCAN", "program": "dft", "energy_above_hull_meV_per_atom": 23, "magnetic_order": "none"}, "notes_on_the_results": {"notes": ["The conductivity isn't settled, since at 600 K the calculated widths of its phonons are on average 19.0% of their frequencies, counting none as over 100%, and we trust this perturbation theory only up to 8%. The fitted force constants give no imaginary phonon.", "The solution itself came to 2.33 W/(m K), as a mean over directions. That and the figures below may be far off, and count as no values. In our tests, crystals that were too anharmonic mostly came out at 0.4 to 0.9 times their measured conductivities, but CuI at 4 times. The force constants were fitted to the forces in 100 randomly displaced supercells, with Born charges found by perturbation theory with r²SCAN.", "By direction, the solution came to 3.22 W/(m K) along a, 1.81 along b and 1.57 along c, and its principal values are 1.57, 1.81 and 3.60. The lowest lies along c.", "The heat capacity is 3.08 MJ/(m³ K). In displacements as large as classical thermal motion's, the cubic forces are 18% of the harmonic ones. The strongest bonds set that figure, which says little of a loosely held atom. Over all the modes, most of which carry little heat, the phonons' widths are on average 19.0% of their frequencies. Four-phonon collisions make 31% of the scattering of those that carry the heat.", "Half of the heat is carried by phonons below 159 cm⁻¹, and nine tenths below 705, in a spectrum that reaches 981. Half is carried by free paths of over 0.98 nm, in modes that hold 2.8% of the heat capacity. Half is carried by phonons that are faster than 3.5 km/s, and half by those that live longer than 0.29 ps. These medians follow whichever modes still carry the heat, so more scattering can raise them. Those figures are of the mean over directions. In the worst one, half of the heat is carried by modes that hold 5.5% of the heat capacity, and the carriers' velocities have a median component that way of 1.9 km/s, and their lifetimes a median of 0.18 ps. In the best, those are 1.00%, 4.3 km/s and 0.34 ps.", "By frequency, in steps of 100 cm⁻¹ from zero, the shares of the heat are 35, 24, 11, 11, 2, 3, 3, 4 and 5%, with 1% above 900. By branch, counted from the lowest at each wavevector, the first 6 carry 4, 20, 17, 2, 3 and 2%, and the other 36 together 51%.", "These are the 8 modes with the largest shares of the heat on this mesh of 630 wavevectors, each with its number of equivalent wavevectors, its frequency, speed and lifetime, and their joint share: branch 2 at q = (1/5, 0, 0), ×2, 29 cm⁻¹, 3.1 km/s, 23 ps, 3.2%; branch 2 at q = (0, 1/9, 1/7), ×4, 44 cm⁻¹, 7.6 km/s, 2.5 ps, 2.9%; branch 3 at q = (1/5, 0, −1/7), ×2, 65 cm⁻¹, 9.9 km/s, 1.8 ps, 2.5%; branch 2 at q = (1/5, 1/9, 0), ×4, 58 cm⁻¹, 7.0 km/s, 2.0 ps, 2.3%; branch 2 at q = (0, 0, 1/7), ×2, 38 cm⁻¹, 8.1 km/s, 2.3 ps, 1.9%; branch 2 at q = (1/5, 0, −2/7), ×2, 48 cm⁻¹, 6.7 km/s, 4.1 ps, 1.8%; branch 3 at q = (0, 1/9, 0), ×2, 52 cm⁻¹, 8.4 km/s, 2.2 ps, 1.6%; branch 3 at q = (1/5, 1/9, 0), ×4, 97 cm⁻¹, 9.0 km/s, 0.75 ps, 1.4%. The modes nearest Γ also stand for the longer waves that the mesh misses, so their shares, and those of the lowest frequencies, depend on the mesh. The four-phonon rates are sampled at random, so the lifetime and share of a mode that is scattered mostly that way can be far off.", "It would be 31% higher without four-phonon scattering, the same with one isotope of each element, and the same by relaxation times, which treat every collision as resisting the flow. Tunnelling between modes gives 53% of it, or 1.2 W/(m K), which is left out of the shares of the heat above. Our own correction for the longest sound waves, which phono3py's mesh samples poorly, gives 4% of the conductivity. In grains of 100 nm, whose walls scatter every phonon, it is 2.26 W/(m K), or 97% as much. That includes 1.2 W/(m K) of tunnelling, which was calculated again with the walls' scattering added to the modes' widths. Of the heat in those grains, tunnelling aside, half is carried below 169 cm⁻¹ and nine tenths below 713, and the lowest three branches carry 37%. With tunnelling, the conductivity within such a grain is 3.09 W/(m K) along a, 1.77 along b and 1.56 along c. Tunnelling isn't calculated again for the mean values without four-phonon scattering and with one isotope of each element, but is held at 1.2 W/(m K).", "By the fitted force constants, the lowest optical mode at Γ is 96 cm⁻¹, with 99% of its kinetic energy on O (50% on O3 and 41% on O2); and the lowest mode of the waves that double the cell, at q = (1, 0, 1/2), is 42 cm⁻¹, with 63% of its kinetic energy on Nb, 25% on O (20% on O2) and 12% on Sb. A mode can be low because its atoms are heavy, so these shares needn't show which atom is held most loosely.", "At 600 K its phonons are strongly damped. Heat then also shifts their frequencies, which is left out, and can change the value by a third or more.", "A separate calculation of its harmonic spectrum, by frozen waves, found no imaginary mode at its own wavevectors.", "The remaining notes are on the crystal's structure and ground state.", "The crystal lies 23 meV per atom above another structure of this formula, one from our own calculations in space group P-1."]}, "run_times": {"this_property": ["Drawing of randomly displaced supercells: 2 s on 4 vCPUs (AMD EPYC).", "r²SCAN single point, 92 runs: from 7 s (42 atoms, 2×2×2 k-mesh) to 74 s (70 atoms, 2×2×2 k-mesh) on 4 vCPUs, summing to 41 min.", "r²SCAN single point, 12 runs: from 6 s (56 atoms, 2×2×2 k-mesh) to 14 s (70 atoms, 2×2×2 k-mesh) on 16 vCPUs, summing to 1.8 min.", "r²SCAN DFPT permittivity and Born charges with their ground state (14 atoms, 60 k-points, further k-points of its own for the field's response): 42 s on 4 vCPUs (Intel Xeon Platinum 8488C).", "phono3py and FourPhonon, phonon Boltzmann transport with three-phonon scattering and randomly sampled four-phonon processes, after a fit of force constants to given forces (14 atoms, 630 three-phonon q-points): 7.3 min on 16 vCPUs (AMD EPYC).", "Together these used 5.2 vCPU-hours."]}}